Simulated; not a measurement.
{"formula": "SrIrAgGe", "space_group": "P4/nmm", "property": "electric field gradients and quadrupole couplings", "method": {"name": "r²SCAN", "program": "dft", "known_error": "These runs use's own PAW data, which differ from the ground state's."}, "notes": ["The gradients are for atoms at rest. Vzz is the tensor's principal value of largest size. A coupling is the size of eQVzz/h, for the isotope's tabulated quadrupole moment Q (Stone, IAEA, INDC(NDS)-0833, 2021).", "Spin–orbit coupling is left out, which can move the gradients at and beside Ir. In our tests it moved some heavy elements' by next to nothing, and Bi's in Bi₂Se₃ by over half."], "caution": "Some of these results are doubtful; see the notes after them.", "structure": {"origin_choice": 2, "cell": {"a": 4.109, "c": 10.858}, "sites": [["Sr", "2c", 0.25, 0.25, 0.2535], ["Ir", "2a", 0.75, 0.25, 0], ["Ag", "2b", 0.75, 0.25, 0.5], ["Ge", "2c", 0.25, 0.25, 0.8762]], "relaxed_in": "r²SCAN", "starting_structure": "a calculated one from the Alexandria database"}, "values": {"sites": {"Sr": {"Vzz_1e21_V_per_m2": -5.53, "asymmetry": 0.0, "isotope": "87Sr", "quadrupole_coupling_size_MHz": 40.8, "highest_NQR_line_MHz": 6.79}, "Ir": {"Vzz_1e21_V_per_m2": 16.6, "asymmetry": 0.0, "Vzz_axis": "along c", "isotope": "191Ir", "quadrupole_coupling_size_MHz": 327, "highest_NQR_line_MHz": 164}, "Ag": {"Vzz_1e21_V_per_m2": 13.3, "asymmetry": 0.0}, "Ge": {"Vzz_1e21_V_per_m2": -1.33, "asymmetry": 0.0, "isotope": "73Ge", "quadrupole_coupling_size_MHz": 6.31, "highest_NQR_line_MHz": 1.05}}}, "ground_state": {"method": "r²SCAN", "program": "dft", "energy_above_hull_meV_per_atom": 87, "magnetic_order": "none"}, "notes_on_the_results": {"notes": ["By Löwdin's projections in the DFT code, Ir's d orbitals hold 8.09 electrons, and dxy + dx²−y² − (dxz + dyz)/2 − dz² is −0.18, with z along the axis of Vzz. These counts move charge from anions to cations, so they compare only between sites with like neighbours, and to about 0.03 electron. A positive imbalance makes Vzz more positive, but uneven p orbitals, which aren't counted, often outweigh it.", "The gradient at Ir is less sure than the known error says.", "At Sr, Ag and Ge, a coarser mesh of k-points may change the gradient by up to a quarter, or by 0.04 × 10²¹ V/m² where it is small."]}, "run_times": {"this_property": ["r²SCAN single point with electric field gradients (8 atoms, 2,250 k-points): 73 s on 4 vCPUs (Intel Xeon).", "r²SCAN single point with electric field gradients on a coarser k-mesh as a check (8 atoms, 968 k-points): 99 s on 4 vCPUs (Intel Xeon).", "r²SCAN single point (8 atoms, 486 k-points): 20 s on 4 vCPUs (AMD EPYC).", "Together these used 13 vCPU-minutes."]}}